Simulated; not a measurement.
{"formula": "Au3AlBi2", "space_group": "Pm", "property": "orbital make-up of the electronic states", "method": {"name": "r²SCAN, with Löwdin's projections of the states", "program": "our DFT code", "known_error": "In our tests on 61 crystals, our DFT code and VASP agreed within 0.05 eV on a centre and 1 point on a share nine times in ten, but another choice of orbitals often changes a share by 10 to 60% of itself, and typically moves a centre by 0.1 eV, or by 0.3 for an early metal's d and 0.7 for a metal's p."}, "notes": ["Our DFT code projects the states on free atoms' orbitals, made orthogonal by Löwdin's method, and our own script averages over energy, so counts and shares are approximate.", "A shell's centre is the mean energy of the middle 80% of its filled states, over all its element's atoms, and its marks are the means around their 10% and 90% points. Its count includes its share of the bonds, so a formally empty shell has one too.", "Energies are from the Fermi level, and states are counted down to −12 eV, or −17 for Al 3p, Bi 6s and Bi 6p. A shell may have gaps between its marks, so its centre is a mean and needn't be a level. Weight in a distant band can pull a mark far out, and the centre too.", "Densities of states are of both spins, and are converged to about 5%, except beside narrow peaks and in dips. Those at the Fermi level are averaged over about 0.1 eV, so beside a steep edge they take in its tail.", "The rest of the states lies in shells that aren't named, such as most elements' outer s, or in no orbital, as between the atoms. Most metals' empty p shells aren't projected on, so their neighbours' counts and shares take in part of that weight.", "These states are calculated without spin–orbit coupling, which would split Au 5d and Bi 6p."], "values": {"filled_shells": {"Au 5d": {"electrons_per_atom": 9.6, "centre_eV": -4.98, "lower_mark_eV": -6.2, "upper_mark_eV": -3.4}, "Al 3p": {"electrons_per_atom": 2.2, "centre_eV": -4.1, "lower_mark_eV": -8.2, "upper_mark_eV": -0.7}, "Bi 6s": {"electrons_per_atom": 1.9, "centre_eV": -10.91, "lower_mark_eV": -12.7, "upper_mark_eV": -4.2}, "Bi 6p": {"electrons_per_atom": 3.2, "centre_eV": -3.27, "lower_mark_eV": -7.0, "upper_mark_eV": -0.6}}, "states_at_the_fermi_level_per_eV_per_atom": 0.35, "mean_states_per_eV_per_atom_in_ranges_from_the_fermi_level": {"−1.5 to 0 eV": 0.4, "−0.3 to 0 eV": 0.37, "0 to 0.3 eV": 0.33, "0 to 1.5 eV": 0.36}, "shares_at_the_fermi_level_percent": {"Bi 6p": 48, "Al 3p": 14, "Au 5d": 11, "Bi 6s": 3, "the rest": 24}, "states_at_the_fermi_level_per_eV_per_atom_of_its_element": {"Au 5d": 0.079, "Al 3p": 0.3, "Bi 6s": 0.027, "Bi 6p": 0.5}}, "structure": {"cell": {"a": 4.241, "b": 3.974, "c": 7.862, "beta": 92.34}, "sites": [["Au", "1a", 0, 0, 0], ["Au", "1a", 0.4507, 0, 0.7476], ["Au", "1b", 0.6673, 0.5, 0.5238], ["Al", "1b", 0.0506, 0.5, 0.7789], ["Bi", "1a", 0.1099, 0, 0.3947], ["Bi", "1b", 0.5507, 0.5, 0.1366]], "relaxed_in": "r²SCAN", "starting_structure": "a calculated one from the Alexandria database"}, "ground_state": {"method": "r²SCAN", "program": "our DFT code", "energy_above_hull_meV_per_atom": 86, "magnetic_order": "none"}, "notes_on_the_results": {"notes": ["Within 1.5 eV of the Fermi level the density of states, per eV and atom and averaged over about 0.1 eV, is highest (0.46) at +1.45 eV. Within 1.5 eV of the Fermi level it is lowest (0.29) at +0.35 eV.", "The remaining notes are on the crystal's structure and ground state.", "The crystal's relaxation began in space group P1 with 6 atoms in the primitive cell, and ended within 0.03 Å of the higher symmetry of space group Pm."]}, "run_times": {"this_property": ["Our DFT code, r²SCAN single point with density of states (6 atoms, 405 k-points, 2,448-point k-mesh for the density of states): 54 s on 16 vCPUs (Intel Xeon)."]}}